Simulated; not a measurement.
{"formula": "Gd2Zr2O7", "space_group": "Fd-3m", "property": "Raman spectrum", "method": {"name": "harmonic modes at Γ, from force constants by displacements in r²SCAN, and Raman tensors by perturbation theory in PBEsol, with Placzek's formula for a powder's areas at 532 nm and 300 K, off resonance", "program": "The DFT code, with our own scripts for the modes, their symmetries and their areas", "known_error": "In our tests on 11 magnets with a gap, ten of them with a U, half of 62 measured Raman lines were met within 1.2%, and nine in ten within 3.8%."}, "notes": ["Strongest means of largest area. Widths aren't calculated, and a narrow line may stand taller.", "At third order the DFT code takes a magnet only in a GGA without a U, whose gap is usually far too narrow, and the response may then be several times too large. So the lines' areas, the permittivity and any longitudinal frequency are unsettled, and nothing that rests on them counts as a value.", "Only a few kinds of bond are examined in naming a mode's motion, so it may also stretch others.", "The magnetic order has less symmetry than the atoms, and the modes are averaged over its domains, so any splitting that it causes is left out.", "Scattering by magnons is left out.", "The remaining notes are on the crystal's structure and ground state.", "The gap in r²SCAN is typically 20 to 30% too narrow, by our tests.", "r²SCAN can choose the wrong magnetic order, or give one to a crystal that really has none."], "caution": "Some of these results are doubtful; see the notes after them.", "structure": {"origin_choice": 2, "cell": {"a": 10.572}, "sites": [["Gd", "16c", 0, 0, 0], ["Zr", "16d", 0.5, 0.5, 0.5], ["O", "8a", 0.125, 0.125, 0.125], ["O", "48f", 0.4122, 0.125, 0.125]], "relaxed_in": "r²SCAN", "starting_structure": "a calculated one from the Materials Project"}, "values": {"lines_allowed_by_symmetry": 6, "strongest_line_cm-1": null, "strongest_line_percent_of_area": null, "strongest_line_efficiency_1e-9_per_cm_per_sr": null, "total_efficiency_1e-9_per_cm_per_sr": null, "lines": [{"frequency_cm-1": 303, "symmetry": "T2g", "area_percent_of_strongest": null, "kinetic_energy_and_motion": "O 100%"}, {"frequency_cm-1": 325, "symmetry": "Eg", "area_percent_of_strongest": null, "kinetic_energy_and_motion": "O 100%"}, {"frequency_cm-1": 399, "symmetry": "T2g", "area_percent_of_strongest": null, "kinetic_energy_and_motion": "O 100%"}, {"frequency_cm-1": 496, "symmetry": "A1g", "area_percent_of_strongest": null, "kinetic_energy_and_motion": "O 100%"}, {"frequency_cm-1": 521, "symmetry": "T2g", "area_percent_of_strongest": null, "kinetic_energy_and_motion": "O 100%"}, {"frequency_cm-1": 769, "symmetry": "T2g", "area_percent_of_strongest": null, "kinetic_energy_and_motion": "O 100%; stretches Zr–O"}], "optical_modes_by_where_symmetry_allows_them": {"Raman": "A1g + Eg + 4T2g", "infrared": "7T1u", "neither Raman nor infrared": "3A2u + 3Eu + 2T1g + 4T2u"}, "mean_electronic_permittivity_in_PBEsol": null}, "ground_state": {"method": "r²SCAN", "program": "dft", "energy_above_hull_meV_per_atom": 19, "magnetic_order": "antiferromagnetic"}, "notes_on_the_results": {"notes": ["By the unsettled areas, the line of largest area, at 303 cm⁻¹ and of symmetry T2g, has an efficiency of 417 × 10⁻⁹ per cm and steradian, and 57% of the area of all the lines. Together, they have 736 × 10⁻⁹ per cm and steradian.", "For the three strongest lines by the unsettled areas, the sites with at least 15% of the kinetic energy are: O2 (97%) in the T2g line at 303 cm⁻¹; O2 (100%) in the A1g line at 496 cm⁻¹; O2 (61%) and O1 (39%) in the T2g line at 399 cm⁻¹. An element's sites are numbered in the structure's order.", "With a least direct gap of only 2.91 eV in PBEsol, the Raman strengths are rough, and in our test a gap of 1.2 eV gave ZnO the wrong strongest line. They grow fast as a gap narrows, so any error in the gap shows in them, and a laser of 2.33 eV that is near the real gap, or above it, gives other strengths, by resonance.", "A separate calculation of its harmonic spectrum, by frozen waves, found no imaginary mode at its own wavevectors.", "The remaining notes are on the crystal's structure and ground state.", "Learned potentials relaxed some other structures of this formula and put them higher, and DFT didn't calculate them, so one may still be lower."]}, "run_times": {"this_property": ["r²SCAN finite-difference Γ-point phonons with their ground state (22 atoms, 3×3×3 k-mesh, spin-polarised): 39 s on one H100 GPU.", "PBEsol single point, 2 runs (22 atoms, 3×3×3 k-mesh, spin-polarised): 11 to 15 s each on 4 vCPUs (AMD EPYC).", "PBEsol single point (22 atoms, 5×5×5 k-mesh, spin-polarised): 13 s on 16 vCPUs (AMD EPYC).", "PBEsol DFPT Raman tensors and χ⁽²⁾ with their ground state (22 atoms, 3×3×3 k-mesh, 4×4×4 k-mesh for the field's response in a reduced basis, spin-polarised): 25 min on 16 vCPUs (AMD EPYC).", "PBEsol single point with band energies, 2 runs (22 atoms, 5×5×5 k-mesh, spin-polarised): 13 s (bands at 4 k-points) and 20 s (bands at 52 k-points) on 16 vCPUs (AMD EPYC).", "Together these used 6.9 vCPU-hours and 39 s of an H100."]}}